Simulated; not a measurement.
{"formula": "ScZr2N3", "space_group": "P-3m1", "property": "band gap", "method": {"name": "HSE06, without phonons or spin–orbit coupling", "program": "dft", "known_error": "In our tests HSE06 closed several narrow gaps, of up to 0.3 eV, and an optical one of 0.75 eV. A zero can also be false where the real crystal has a lower symmetry."}, "notes": ["The calculation keeps the crystal's symmetry, so it could miss a gap that needs orbitals or charges to order, or atoms to pair."], "values": {"band_gap_eV": 0.0}, "structure": {"cell": {"a": 3.22, "c": 7.901}, "sites": [["Sc", "1a", 0, 0, 0], ["Zr", "2d", "1/3", "2/3", 0.3326], ["N", "1b", 0, 0, 0.5], ["N", "2d", "1/3", "2/3", 0.8352]], "relaxed_in": "r²SCAN", "starting_structure": "a calculated one from the Open Quantum Materials Database"}, "ground_state": {"method": "r²SCAN", "program": "dft", "energy_above_hull_meV_per_atom": 12, "band_gap_eV": 0.0, "magnetic_order": "none"}, "notes_on_the_results": {"notes": ["The remaining notes are on the crystal's structure and ground state.", "Another structure of this formula, one from Alexandria in space group Immm, lies 10 meV per atom below the crystal."]}, "run_times": {"this_property": ["HSE06 single point with band energies (6 atoms, 243 k-points, bands at 9 k-points): 96 s on 16 vCPUs (AMD EPYC)."]}}